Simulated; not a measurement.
{"formula": "Ca2Pt4SnGe3", "space_group": "P-4m2", "property": "optical response and colour of a metal", "method": {"name": "r²SCAN", "program": "dft", "known_error": "In our tests on 21 metals, its reflectance near 633 nm missed the measured one by 4 percentage points in the median, but by 19 to 28 in copper, TiN and AuAl₂, and in an earlier test by 38 in VN."}, "notes": ["The spectrum is that of independent particles, without local fields or spin–orbit coupling. The free electrons' damping isn't calculated, but taken as 0.1 eV. The transitions between bands are smeared by 0.1 eV, and their lifetimes, which would smooth peaks and dips, are left out.", "A reflectance is a flat surface's at normal incidence, and the colour is that of its mirror reflection in daylight. They and ε are means over polarisations. The film is free-standing and has that mean ε, and the sunlight is AM1.5G. The sphere is far smaller than the wavelength, and a value for a range is a mean over photon energy.", "The lowest plasmon is taken as the first energy at which ε₁ rises through zero with an ε₂ under 2, or under 5 if that zero is sharp. The strongest peak of energy loss can lie far higher. Over 8 eV ε₁ often grazes zero, so the plasmon can be many eV wide, and another zero could have counted. Its energy hasn't been tested against measurement."], "values": {"unscreened_plasma_energy_of_free_electrons_eV": 4.87, "least_unscreened_plasma_energy_over_polarisations_eV": 2.9, "polarisation_of_plasmon_and_onset": "across c", "lowest_plasmon_eV": 14.34, "interband_onset_eV": null, "reflectance_percent": {"450 nm": 45, "550 nm": 61, "633 nm": 65, "650 nm": 66}, "permittivity_at_633_nm": {"ε1": -9.8, "ε2": 13}, "interband_ε2": {"0.5 eV": 53, "0.75 eV": 45, "1 eV": 38, "1.25 eV": 27, "1.5 eV": 24, "2 eV": 12, "3 eV": 5.9, "5 eV": 7.2}, "plasmonic_quality_−ε1/ε2_at_633_nm": 0.78, "colour_CIELAB": {"L*": 82, "a*": -1, "b*": 15, "C*": 15}, "sunlight_absorbed_by_an_opaque_piece_percent": 36, "daylight_through_a_10_nm_film_percent": 39, "width_of_hyperbolic_range_eV": 0.0, "absorption_of_a_small_sphere_in_water_um2_per_um3": {"400 to 700 nm": 30, "700 to 1350 nm": 4.9}, "mean_interband_ε2_from_800_to_2500_nm": 36}, "structure": {"cell": {"a": 4.308, "c": 10.531}, "sites": [["Ca", "2g", 0, 0.5, 0.2413], ["Pt", "1a", 0, 0, 0], ["Pt", "1b", 0.5, 0.5, 0], ["Pt", "2g", 0, 0.5, 0.6432], ["Sn", "1c", 0.5, 0.5, 0.5], ["Ge", "1d", 0, 0, 0.5], ["Ge", "2g", 0, 0.5, 0.8743]], "relaxed_in": "r²SCAN", "starting_structure": "a calculated one from the Alexandria database"}, "ground_state": {"method": "r²SCAN", "program": "dft", "energy_above_hull_meV_per_atom": 35, "magnetic_order": "none"}, "notes_on_the_results": {"notes": ["The free electrons' plasma energy is 4.87 eV (5.6 across c and 2.9 along c). The plasmon is given for light polarised across c, where the crystal conducts best. That polarisation's ε₁ first rises through zero at 2.98 eV, but with an ε₂ of 7.1 that is too damped to count as a plasmon. The lowest zero that is sharp, or has little loss, is the plasmon at 14.34 eV. By axis, the lowest plasmons are: none under 8 eV (a zero at 2.98 eV is too damped) across c and 3.07 eV (a zero at 0.32 eV is too damped) along c.", "Up to 8 eV, the mean ε₂ of the transitions between bands has a local peak of 7.8 at 3.9 eV. For light polarised across c, the ε₂ of the transitions between bands is already over 1 at 0.3 eV, the lowest energy that is looked at, so no onset is given. A clear window, in which it stays under 1 just above the plasmon, is looked for only where the plasmon lies under 5 eV.", "At 633 nm, depending on the polarisation, it reflects 62% across c and 71% along c, a contrast of 8 points by the unrounded values.", "Between 0.5 and 5 eV, a small sphere of it in water absorbs with its most prominent peak at 2.88 eV, where its cross-section for each volume is 48 μm² per μm³ and ε is −2.4 + 4.2i for the polarisation that absorbs most. The sphere's plasmon needs ε₁ near −3.5 and a small ε₂.", "From 5.40 eV to 6.48 eV, ε₁ is negative for one polarisation and positive for another, and that is the widest of several such stretches. But to count as hyperbolic it has to be larger in size than ε₂ in both, and no such range is 0.05 eV wide. Within that stretch it comes nearest at 5.78 eV, where ε is 1.0 + 7.2i across c and −0.95 + 6.9i along c."]}, "run_times": {"this_property": ["r²SCAN single point with independent-particle optics (10 atoms, 294 k-points, 147-point k-mesh for the optics, 165 bands, k·p interpolation between the k-points): 2.2 min on 4 vCPUs (AMD EPYC)."]}}